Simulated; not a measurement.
{"formula": "K3Tl3ZnF8", "space_group": "R-3m", "property": "spin–orbit splittings at the band edges", "method": {"name": "r²SCAN with spin–orbit coupling", "program": "dft", "known_error": "In our tests on 11 semiconductors with no atom heavier than tellurium, r²SCAN's split-off energies were typically 5% under the measured ones (in Carrier and Wei, arXiv:cond-mat/0403409), while its gaps are usually too narrow, and its spin splittings have had only one test against measurement (Sakano et al., arXiv:1205.3005)."}, "notes": ["The bands, and so the gap, were made self-consistent with spin–orbit coupling, with no atom moved.", "The crystal has an inversion, which with time reversal keeps every level twofold, so no band's spins are split.", "Coordinates of k are in the reciprocal axes of the conventional cell.", "The remaining notes are on the crystal's structure and ground state.", "Without spin–orbit coupling, the gap in r²SCAN of a halide of Tl or Pb is typically about 10% too narrow.", "With spin–orbit coupling a gap in r²SCAN is usually too narrow, so it needn't be nearer the real one than the gap without."], "structure": {"cell": {"a": 7.429, "c": 18.878}, "sites": [["K", "9d", 0.5, 0, 0.5], ["Tl", "9e", 0.5, 0, 0], ["Zn", "3b", 0, 0, 0.5], ["F", "6c", 0, 0, 0.2436], ["F", "18h", 0.1322, 0.8678, 0.5626]], "relaxed_in": "r²SCAN", "starting_structure": "a calculated one from the Alexandria database"}, "values": {"r²SCAN_gap_without_the_coupling_eV": 3.99, "r²SCAN_gap_with_the_coupling_eV": 3.8, "valence_top_at": "zone-boundary point k = (0, 0, 1.5)", "conduction_bottom_at": "zone-boundary point k = (0.5, 0, 0.5)", "valence_spin_splitting_meV": 0, "valence_spin_splitting_coefficient_α_eV_Å": 0, "conduction_spin_splitting_meV": 0, "conduction_spin_splitting_coefficient_α_eV_Å": 0}, "ground_state": {"method": "r²SCAN", "program": "dft", "energy_above_hull_meV_per_atom": 59, "magnetic_order": "none"}, "notes_on_the_results": {"notes": ["Without the coupling, neither edge is a threefold level that lies clear of the other bands, so no split-off energy is given."]}, "run_times": {"this_property": ["r²SCAN+SOC single point with band energies (15 atoms, 3×3×3 k-mesh, with a search for the band edges over many further k-points): 12 s on 16 vCPUs (Intel Xeon)."]}}